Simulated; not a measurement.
{"formula": "MgHgTe2", "space_group": "Pmn2_1", "property": "effective masses", "method": {"name": "r²SCAN+rVV10 without spin–orbit coupling or phonons, as the bare bands' conductivity masses, averaged over each edge's carriers at 300 K", "program": "The DFT code and BoltzTraP2 26.3.1", "known_error": "In our tests against HSE06 with spin–orbit coupling, r²SCAN's mean masses were 8% off for the electrons of 12 semiconductors and 13% off for the holes of nine, which were mostly too light."}, "notes": ["A carrier's mass is the harmonic mean over directions.", "The distance to the next band is the least at one k-point, among the states within 0.1 eV of the edge.", "Spin–orbit coupling on its heavy atoms can change the masses markedly.", "Coordinates of k are in the reciprocal axes of the conventional cell.", "The remaining notes are on the crystal's structure and ground state.", "Without spin–orbit coupling, a narrow gap in r²SCAN+rVV10 of a compound of Sb, Te, Hg or Tl can be too wide as well as too narrow.", "With spin–orbit coupling a gap in r²SCAN+rVV10 is usually too narrow, so it needn't be nearer the real one than the gap without."], "caution": "Some of these results are doubtful; see the notes after them.", "values": {"electron_mass_mₑ": 0.12, "electron_masses_by_direction_mₑ": {"along a": 0.1, "along b": 0.13, "along c": 0.14}, "electron_density_of_states_mass_mₑ": 0.12, "effective_density_of_conduction_states_at_300_K_per_cm3": 9.8e+17, "conduction_bottom_at": "Γ", "distance_to_the_next_conduction_band_eV": 1.25, "hole_mass_mₑ": 0.44, "hole_masses_by_direction_mₑ": {"along a": 0.18, "along c": 0.85, "along b": 21}, "hole_density_of_states_mass_mₑ": 1.2, "effective_density_of_valence_states_at_300_K_per_cm3": 3.1e+19, "valence_top_at": "zone-boundary point k = (0, 0.5, 0)", "distance_to_the_next_valence_band_eV": 0.05}, "structure": {"cell": {"a": 4.598, "b": 9.135, "c": 6.483}, "sites": [["Mg", "2a", 0, 0.1231, 0], ["Hg", "2a", 0, 0.6255, 0.0043], ["Te", "2a", 0, 0.3714, 0.2505], ["Te", "2a", 0, 0.8793, 0.2586]], "relaxed_in": "r²SCAN+rVV10", "starting_structure": "a calculated one from the Alexandria database"}, "ground_state": {"method": "r²SCAN+rVV10", "program": "dft", "energy_above_hull_meV_per_atom": 12, "magnetic_order": "none"}, "notes_on_the_results": {"notes": ["With spin–orbit coupling the valence top is at Γ, so the holes' masses may differ from these."]}, "run_times": {"this_property": ["r²SCAN+rVV10 single point with band energies (8 atoms, 90 k-points, bands at 48 k-points): 27 s on 4 vCPUs (AMD EPYC).", "r²SCAN+rVV10 single point with band energies, 5 runs (8 atoms, 90 k-points): from 13 s (bands at 251 k-points) to 22 s (bands at 256 k-points) on 16 vCPUs (AMD EPYC), summing to 85 s.", "BoltzTraP2, band interpolation and Boltzmann transport (8 atoms, 4 bands, 705 irreducible k-points): 21 s on 4 vCPUs (AMD EPYC).", "Together these used 26 vCPU-minutes."]}}